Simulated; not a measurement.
{"formula": "Ba2ZnPN", "space_group": "P2_1/m", "property": "effective masses", "method": {"name": "r²SCAN+rVV10 without spin–orbit coupling or phonons, as the bare bands' conductivity masses, averaged over each edge's carriers at 300 K", "program": "The DFT code and BoltzTraP2 26.3.1", "known_error": "In our tests against HSE06 with spin–orbit coupling, r²SCAN's mean masses were 8% off for the electrons of 12 semiconductors and 13% off for the holes of nine, which were mostly too light."}, "notes": ["A carrier's mass is the harmonic mean over directions.", "The distance to the next band is the least at one k-point, among the states within 0.1 eV of the edge.", "Coordinates of k are in the reciprocal axes of the conventional cell."], "caution": "The crystal's structure or ground state is in some doubt; see the notes after the results.", "structure": {"cell": {"a": 7.034, "b": 4.08, "c": 9.05, "beta": 108.22}, "sites": [["Ba", "2e", 0.1811, 0.25, 0.3814], ["Ba", "2e", 0.2114, 0.25, 0.9633], ["Zn", "2e", 0.5343, 0.25, 0.7462], ["P", "2e", 0.655, 0.25, 0.3018], ["N", "2e", 0.822, 0.25, 0.827]], "relaxed_in": "r²SCAN+rVV10", "starting_structure": "a calculated one from the Alexandria database"}, "values": {"electron_mass_mₑ": 0.74, "electron_masses_by_direction_mₑ": {"at 11° from [101]": 0.54, "along b": 0.57, "at 4° from [10−1]": 2.0}, "electron_density_of_states_mass_mₑ": 2.3, "effective_density_of_conduction_states_at_300_K_per_cm3": 8.8e+19, "conduction_bottom_at": "near k = (0.35, 0.47, −0.32)", "distance_to_the_next_conduction_band_eV": 0.0, "hole_mass_mₑ": 0.4, "hole_masses_by_direction_mₑ": {"along b": 0.16, "at 2° from c": 1.0, "at 2° from the normal to the bc plane": 33}, "hole_density_of_states_mass_mₑ": 1.4, "effective_density_of_valence_states_at_300_K_per_cm3": 4.1e+19, "valence_top_at": "zone-boundary point k = (0.5, 0, 0)", "distance_to_the_next_valence_band_eV": 0.43}, "ground_state": {"method": "r²SCAN+rVV10", "program": "dft", "energy_above_hull_meV_per_atom": 30, "magnetic_order": "none"}, "notes_on_the_results": {"notes": ["The remaining notes are on the crystal's structure and ground state.", "At its size, the gap in r²SCAN+rVV10 is typically 20 to 40% too narrow, by our tests, and can be under half the real one."]}, "run_times": {"this_property": ["r²SCAN+rVV10 single point with band energies, 6 runs (10 atoms, 96 k-points): from 7 s (bands at 63 k-points) to 12 s (bands at 320 k-points) on 16 vCPUs (AMD EPYC), summing to 63 s.", "r²SCAN+rVV10 single point with band energies (10 atoms, 96 k-points, bands at 1 k-point): 15 s on 4 vCPUs (AMD EPYC).", "BoltzTraP2, band interpolation and Boltzmann transport (10 atoms, 4 bands, 692 irreducible k-points): 30 s on 4 vCPUs (AMD EPYC).", "Together these used 20 vCPU-minutes."]}}